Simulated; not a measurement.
{"formula": "MgInBi", "space_group": "F-43m", "property": "relaxed structure and formation energy", "method": {"name": "r²SCAN+rVV10", "program": "our DFT code"}, "notes": ["A learned potential took the relaxation's first steps, and DFT finished it. No distortion of lower symmetry was looked for, except any that an order of spins or orbitals brings, so the crystal may be unstable against one.", "The hull is built from a list of measured and predicted phases of these elements, in the same method. Most of those were relaxed by a learned potential and then loosely by DFT, which in a few left the potential's cell as it was.", "Without spin–orbit coupling, which lowers free atoms of Tl, Pb, Bi and Po, the cohesive energy is too high.", "The formation energy is relative to hcp Mg, fcc In and rhombohedral Bi."], "caution": "Some of these results are doubtful; see the notes after them.", "structure": {"cell": {"a": 7.022}, "sites": [["Mg", "4a", 0, 0, 0], ["In", "4c", 0.25, 0.25, 0.25], ["Bi", "4d", 0.75, 0.75, 0.75]], "relaxed_in": "r²SCAN+rVV10", "before_relaxation": {"source": "a calculated one from the Alexandria database", "space_group": "F-43m", "cell": {"a": 7.116}, "sites": [["Mg", "4a", 0, 0, 0], ["In", "4c", 0.25, 0.25, 0.25], ["Bi", "4d", 0.75, 0.75, 0.75]]}}, "values": {"formation_energy_eV_per_atom": -0.085, "energy_above_hull_meV_per_atom": 96, "cohesive_energy_eV_per_atom": 2.42, "band_gap_eV": 0.0, "states_at_fermi_level_per_eV_per_atom": 0.017, "unenhanced_sommerfeld_coefficient_mJ_per_K2_per_mol_of_atoms": 0.04, "density_g_per_cm3": 6.68, "volume_Å3_per_atom": 28.85, "magnetic_order": "none", "formation_energy_with_spin_orbit_eV_per_atom": -0.071, "band_gap_with_spin_orbit_eV": 0.0, "states_at_fermi_level_with_spin_orbit_per_eV_per_atom": 0.04, "dimensions_of_bonding": 3, "is_polar": false, "nearest_neighbours_Å": {"Mg–Bi": 3.04, "Mg–In": 3.04}, "neighbours": {"Mg": "4 In at 3.04 Å and 4 Bi at 3.04 Å", "In": "4 Mg at 3.04 Å and 6 Bi at 3.51 Å", "Bi": "4 Mg at 3.04 Å and 6 In at 3.51 Å"}, "lowest_mixture_of_other_formulas": [{"formula": "Mg3Bi2", "space_group": "P-3m1", "share_of_atoms": 0.556, "formation_energy_eV_per_atom": -0.31, "structure_is_from": "the Materials Project"}, {"formula": "InBi", "space_group": "F-43m", "share_of_atoms": 0.222, "formation_energy_eV_per_atom": -0.04, "structure_is_from": "the Materials Project"}, {"formula": "In", "share_of_atoms": 0.222}], "energy_above_that_mixture_meV_per_atom": 96}, "notes_on_the_results": {"notes": ["The values with spin–orbit coupling rest on a further run, with no atom moved. All the others leave it out. In our tests on six compounds, our DFT code and VASP differed by 0.01 eV per atom on average in the coupling's effect on the formation energy. The states vary steeply with energy near the Fermi level, so their average can be far from the density at that level itself.", "The states at the Fermi level are averaged over about 0.1 eV. The mesh of k-points doesn't resolve so few, so they and the Sommerfeld coefficient are only rough.", "Another structure of this formula, one from Alexandria in space group Pnma, lies 37 meV per atom below the crystal. That structure has a formation energy of −0.122 eV per atom and 27.9 Å³ per atom, and is listed with 12 atoms in its primitive cell. On its own mesh of k-points, that structure's gap is zero in r²SCAN+rVV10.", "The InBi in the mixture lies 13 meV per atom below a measured form, which is in space group P4/nmm (COD 9008957).", "No moments survive from a start with parallel spins.", "Any gap is under 0.05 eV, as the valence and conduction bands touch or nearly do. They are at most 0.01 eV apart.", "With spin–orbit coupling it has no gap, as the valence and conduction bands overlap by at least 0.05 eV.", "Its bands, in r²SCAN+rVV10, touch or overlap only slightly, and that functional can close a real gap."], "on_the_method": {"known_error": "On compounds with a large volume per atom in our tests, it missed measured formation enthalpies by 0.06 eV per atom and volumes by 1.7% on average. Its competing phases and elements may have used any of our builds. Put on one zero, their energies agreed within 0.13 meV per atom in nine of ten, but about one magnetic run in fifty ended in another state."}}, "run_times": {"relaxation_and_ground_state": ["The learned potential PET-MAD, first guess at the structure, which DFT may not use (3 atoms): 15 s on 4 vCPUs (Intel Xeon).", "Our DFT code, r²SCAN+rVV10 single point, 2 runs (3 atoms): 4 s (432 k-points) and 5 s (5×5×5 k-mesh, spin-polarised) on 4 vCPUs (Intel Xeon).", "Our DFT code, r²SCAN+rVV10 relaxation (3 atoms, 6×6×6 k-mesh, 4 steps): 6 s on 4 vCPUs (AMD EPYC).", "Our DFT code, r²SCAN+rVV10 single point with band energies, 6 runs (3 atoms, 7×7×7 k-mesh): from 6 s (bands at 51 k-points) to 11 s (bands at 301 k-points) on 4 vCPUs, summing to 47 s.", "Our DFT code, r²SCAN+rVV10 single point with density of states (3 atoms, 12×12×12 k-mesh): 12 s on 4 vCPUs (Intel Xeon).", "Our DFT code, r²SCAN+rVV10+SOC single point with density of states (3 atoms, 12×12×12 k-mesh): 16 s on 16 vCPUs (AMD EPYC).", "Our DFT code, r²SCAN+rVV10+SOC single point with band energies (3 atoms, 12×12×12 k-mesh, bands at 10 k-points): 21 s on 16 vCPUs (Intel Xeon).", "Together these used 16 vCPU-minutes."]}}